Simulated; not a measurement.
{"film": "organosilicate glass (SiCOH) with one methyl group to each Si", "guest": "Ca", "charge": "+2", "method": "Plane-wave PAW DFT in our DFT code, at Γ, in fixed periodic cells with one added atom of the guest. Many starts were proposed by a learned potential, and r²SCAN found every structure here, with a cutoff of 330 eV, coarse grids and a held total spin. Energies are single points at those structures, with a free spin and the program's search for lower electronic states, in r²SCAN, r²SCAN+rVV10 and PBEsol at 570 eV, and in HSE06 and DD-PBE0 at 510 eV. (The cutoffs are smooth, and the program's warnings quote their upper ends, 10% higher.) Another method may prefer another site, spin or path than r²SCAN's. DD-PBE0 is PBE0 with 1/ε∞ of exact exchange, here 0.47. A full shell with a wide gap was tested for a magnetic state only in r²SCAN. There is no spin–orbit coupling, and no thermal or zero-point term. A cell's highest filled and lowest empty Kohn–Sham levels are given where they lie at the guest, shifted for its images, which can put them outside the gap.", "cells": "The film is modelled by 5 periodic cells, with no surface, which were chosen from 12 for a low energy and a wide gap. Each was built from chosen groups, with no dangling bond, by Wooten, Winer and Weaire's bond switching on our own rough springs, at a chosen 1.3 g/cm³, so its chemistry is assumed, and a deposited film has more defects. The learned potential PET-MAD-S 1.6 then relaxed each, with or without a brief anneal, and kept whichever of 70 or more local disturbances lowered it, and r²SCAN+rVV10 relaxed it to zero stress. This record uses 3 of them.", "check_against_measurements": "This film and charge haven't been checked. In the method's main check, which it missed, singly charged ions' barriers in SiO₂ and As₂Se₃ were about a quarter too low. Six looser comparisons were from 56% too low to 31% too high, and four disputed or doubtful measurements were missed by factors of 2 to 9.", "known_errors": "Cells' barriers scatter by a median 21% of their mean. A missed chain leaves a barrier too high, and a missed site too low. Searched twice as hard from another seed, 11 barriers under 2.8 eV moved by a mean of 7% (37% at worst). Higher ones are usually too high: 11 moved by a mean of 12% (39% at worst), mostly downwards. The RPA, at r²SCAN's structures, differed from 113 full shells' barriers by a mean of 4%, and VASP's r²SCAN from 14 barriers by 1%. In cells four times as large, 9 barriers at charge +1 moved by a mean of 1.4%, and 3 other saddles weren't found again. Real films have rarer and deeper traps, and other defects, than a few small cells do.", "film_alone": {"atoms_in_a_cell": {"Si": 22, "C": 22, "O": 33, "H": 66}, "density_g_per_cm3": 1.5, "r²SCAN_permittivity_at_Γ_as_a_median_of_three_cells": {"static": 3.07, "optical": 2.14}, "gap_at_Γ_eV": {"r²SCAN": 6.06, "r²SCAN+rVV10": 5.91, "PBEsol": 5.47, "HSE06": 6.88, "DD-PBE0": 9.55}}, "definitions": "A cell's barrier is the highest top on the lowest chain of hops found that takes the guest from its lowest site to a site at least 10 Å away, and counts from the lowest site. The search, in r²SCAN, pulled the guest from the low sites in many directions, ran elastic bands between some of them, converged the saddles that mattered, and relaxed to both sides of each. The other methods were run only at the first site and r²SCAN's one or two highest tops, so they can miss their own highest. It's that atom's own barrier, with no field and no other defect. The charge is the whole cell's, and the barrier has no correction for its images. The film's strain energy is that of its atoms as they stand, with the guest taken away, over the untouched film. Its lasting change compares the last site with the first, each emptied and relaxed. Two of the film's atoms count as bonded up to 0.33 Å over their covalent radii's sum, unless both are Si, Ge, B or P and they share two or more N, O or C neighbours. A bond is listed as broken or made only if their distance also changes by over 0.5 Å, and a metal's contacts with metals, Si or Ge aren't listed.", "this_charge's_mean_energy_over_the_stablest_at_mid-gap_eV": {"r²SCAN": 0.0, "HSE06": 0.0}, "mean_barrier_eV": {"r²SCAN": 1.79, "r²SCAN+rVV10": 1.81, "PBEsol": 1.75, "HSE06": 1.79, "DD-PBE0": 1.85}, "methods_spread_percent_of_r²SCAN's": 6, "methods_agree_on_the_cells'_order": true, "rates": {"about": "log₁₀ of the rate a second of such a move, from each method's mean barrier, with an assumed prefactor of 10¹³ a second, no field, and the film and the charge unchanged. An error of 0.2 eV is 1.5 powers of ten at 400 °C.", "100 °C": {"r²SCAN": -11.2, "r²SCAN+rVV10": -11.4, "PBEsol": -10.6, "HSE06": -11.2, "DD-PBE0": -12.0, "r²SCAN's_slowest_and_fastest_cells": [-17.4, -6.4]}, "400 °C": {"r²SCAN": -0.4, "r²SCAN+rVV10": -0.6, "PBEsol": -0.1, "HSE06": -0.4, "DD-PBE0": -0.9, "r²SCAN's_slowest_and_fastest_cells": [-3.9, 2.2]}}, "by_cell": {"cell 1": {"search": "100 pulls and 6 bands met 69 sites and 9 converged saddles, in 6,122 force calls, of which the last 3,923 gained little or nothing.", "barrier_eV": {"r²SCAN+rVV10": 2.29, "PBEsol": 2.2, "HSE06": 2.22}, "r²SCAN": {"lowest_site": {"film's_bonds_changed": "none", "neighbours_Å": "O 2.35, O 2.41, O 2.42, O 2.42, O 2.45, O 2.55, O 2.62", "guest's_Bader_charge_e": 1.66, "cell's_moment_μB": 0, "film's_strain_energy_eV": 1.55, "atoms_within_3.6_Å_of_the_guest_xyz": "O -1.58 -0.13 1.74; O -1.02 -1.42 -1.66; O 2.13 0.37 -1.08; O 0.77 0.60 2.22; O 0.21 1.87 -1.58; O 1.93 -1.60 0.45; O -2.10 0.83 -1.33; Si -2.53 -0.74 -1.53; Si 3.04 -0.47 0.01; Si -0.69 0.47 3.01; O -0.13 -3.03 0.80; Si 1.83 1.77 -1.91; Si -1.36 2.09 -2.08; Si 1.30 -3.08 0.02; O -3.14 -1.17 -0.09; Si -2.89 -1.14 1.52; O 3.23 0.50 1.30; O 1.04 -2.99 -1.58"}, "highest_top": {"distance_from_the_lowest_site_Å": 9.4, "film's_bonds_changed_since_then": "none", "neighbours_Å": "O 2.31, H 2.31, O 2.36, H 2.43, H 2.46, H 2.48, H 2.53, H 2.55", "guest's_Bader_charge_e": 1.66, "cell's_moment_μB": 0, "lowest_empty_level": {"over_the_film's_valence_edge_eV": 2.98, "share_on_the_guest": 0.59}, "film's_strain_energy_eV": 1.58, "atoms_within_3.6_Å_of_the_guest_xyz": "O -1.71 1.55 -0.10; H 1.43 0.56 1.73; O -2.15 -0.86 -0.45; H -0.05 -2.39 0.44; H 1.67 -1.80 0.17; H 1.70 0.00 -1.80; H 0.08 0.52 -2.47; H 2.13 1.38 0.24; C 1.78 1.49 1.28; C 1.12 0.81 -2.27; H 1.16 1.73 -1.68; C 1.01 -2.46 0.74; Si -2.89 0.45 0.29; H -1.97 -0.05 2.54; O 0.63 -0.92 3.07; O -0.05 3.46 0.28; Si 0.76 3.03 1.62; Si -1.53 3.22 -0.36"}, "hops": [{"top_eV": 1.23, "neighbours_at_the_top_Å": "O 2.36, O 2.45, O 2.49, O 2.54, H 2.60, O 2.65, H 2.65, H 2.67", "next_site_eV": 0.84, "neighbours_there_Å": "O 2.39, O 2.40, O 2.40, O 2.42, O 2.53, O 2.56, H 2.57", "guest_moves_Å": 4.7, "film's_largest_move_Å": 1.7, "lesser_sites_passed": 1}, {"top_eV": 1.29, "top_is": "the highest point of a pull or a band, as no saddle converged", "neighbours_at_the_top_Å": "O 2.34, O 2.35, O 2.36, H 2.38, H 2.47, O 2.50, O 2.67", "next_site_eV": 0.87, "neighbours_there_Å": "O 2.35, O 2.35, O 2.41, O 2.44, O 2.45, H 2.47", "guest_moves_Å": 1.9, "film's_largest_move_Å": 2.0, "lesser_sites_passed": 1}, {"top_eV": 2.16, "neighbours_at_the_top_Å": "O 2.31, O 2.32, H 2.47, H 2.65", "next_site_eV": 1.63, "neighbours_there_Å": "O 2.33, O 2.39, O 2.42, H 2.51, H 2.53", "guest_moves_Å": 4.2, "film's_largest_move_Å": 1.7, "lesser_sites_passed": 1}, {"top_eV": 2.04, "top_is": "a site with next to no barrier beside it", "neighbours_at_the_top_Å": "O 2.31, O 2.33, H 2.36, H 2.39, H 2.45, H 2.46, H 2.49, H 2.54, H 2.58, H 2.62", "next_site_eV": 1.69, "neighbours_there_Å": "O 2.34, O 2.38, O 2.40, H 2.56, H 2.64", "guest_moves_Å": 0.4, "film's_largest_move_Å": 1.7, "lesser_sites_passed": 1}, {"top_is": "the highest point of a pull or a band, as no saddle converged", "neighbours_at_the_top_Å": "O 2.31, H 2.31, O 2.36, H 2.43, H 2.46, H 2.48, H 2.53, H 2.55", "next_site_eV": 1.9, "neighbours_there_Å": "O 2.29, H 2.37, O 2.39, H 2.42, O 2.47, H 2.56, H 2.61, O 2.84", "guest_moves_Å": 3.2, "film's_largest_move_Å": 2.6}], "film's_bonds_changed_at_the_end": "none", "lasting_change_in_the_film_eV": 0.0}}, "cell 2": {"search": "111 pulls and 2 bands met 89 sites and 13 converged saddles, in 6,166 force calls, of which the last 3,995 gained little or nothing.", "barrier_eV": {"r²SCAN": 1.44, "r²SCAN+rVV10": 1.45, "PBEsol": 1.39, "HSE06": 1.43, "DD-PBE0": 1.48}, "r²SCAN": {"lowest_site": {"film's_bonds_changed": "none", "neighbours_Å": "O 2.33, O 2.40, O 2.40, O 2.51, O 2.57, H 2.59, H 2.66", "guest's_Bader_charge_e": 1.69, "cell's_moment_μB": 0, "lowest_empty_level": {"over_the_film's_valence_edge_eV": 3.66, "share_on_the_guest": 0.37}, "film's_strain_energy_eV": 1.82, "atoms_within_3.6_Å_of_the_guest_xyz": "O -0.16 1.68 -1.61; O 1.51 -1.39 1.23; O -1.08 -1.13 -1.82; O 2.45 0.10 -0.55; O -2.49 -0.60 0.20; H -1.26 1.78 1.40; H 0.41 2.41 1.06; C -0.67 2.56 0.91; H -0.87 -0.12 2.81; Si -2.37 -1.77 -0.98; Si 2.82 -1.35 0.19; Si -1.06 2.87 -0.87; C 0.10 -0.22 3.33; H 0.67 0.71 3.21; Si 1.05 -1.71 2.82; Si 0.75 1.59 -3.01; O 0.51 0.05 -3.50; O -1.78 -3.06 -0.26"}, "highest_top": {"distance_from_the_lowest_site_Å": 6.8, "film's_bonds_changed_since_then": "none", "neighbours_Å": "O 2.19, O 2.27, H 2.47, H 2.49, H 2.55, H 2.61, O 3.00", "guest's_Bader_charge_e": 1.67, "cell's_moment_μB": 0, "lowest_empty_level": {"over_the_film's_valence_edge_eV": 2.5, "share_on_the_guest": 0.43}, "film's_strain_energy_eV": 1.61, "atoms_within_3.6_Å_of_the_guest_xyz": "O -2.12 -0.55 -0.06; O 0.50 -0.55 2.15; H 1.40 -1.90 -0.73; H 2.42 -0.43 -0.39; C 2.09 -1.41 -0.03; H -0.65 1.49 -1.96; H -1.02 2.36 -0.43; C -1.45 1.85 -1.30; Si 1.73 -1.62 1.79; O -1.03 -2.75 0.64; Si -2.87 0.65 -0.97; H -0.31 -2.60 -1.90; Si -2.53 -2.12 0.40; H 0.63 -1.46 -2.93; H 2.84 1.88 0.00"}, "hops": [{"top_eV": 0.55, "top_is": "the highest point of a pull or a band, as no saddle converged", "neighbours_at_the_top_Å": "O 2.29, O 2.33, O 2.53, H 2.60, H 2.61, O 2.79", "next_site_eV": 0.16, "neighbours_there_Å": "O 2.39, O 2.42, O 2.48, O 2.49, H 2.61, O 2.87, O 2.94", "guest_moves_Å": 0.7, "film's_largest_move_Å": 2.4}, {"top_eV": 0.82, "top_is": "the highest point of a pull or a band, as no saddle converged", "neighbours_at_the_top_Å": "O 2.35, H 2.42, O 2.51, H 2.55, O 2.60, O 2.99", "next_site_eV": 0.64, "neighbours_there_Å": "O 2.36, H 2.46, O 2.53, H 2.53, H 2.54, O 2.60, O 2.64, H 2.65", "guest_moves_Å": 2.9, "film's_largest_move_Å": 2.2, "lesser_sites_passed": 1}, {"top_eV": 1.24, "neighbours_at_the_top_Å": "O 2.30, O 2.34, O 2.38, H 2.44, H 2.50", "next_site_eV": 0.52, "neighbours_there_Å": "O 2.34, O 2.36, O 2.37, H 2.45, O 2.48, H 2.49, H 2.51, H 2.56", "guest_moves_Å": 3.6, "film's_largest_move_Å": 3.6, "lesser_sites_passed": 1}, {"top_eV": 1.44, "neighbours_at_the_top_Å": "O 2.19, O 2.27, H 2.47, H 2.49, H 2.55, H 2.61, O 3.00", "next_site_eV": 0.7, "neighbours_there_Å": "O 2.35, O 2.37, O 2.45, H 2.49, H 2.51, O 2.53, H 2.55, H 2.65", "guest_moves_Å": 5.4, "film's_largest_move_Å": 2.5, "lesser_sites_passed": 2}, {"top_eV": 0.88, "neighbours_at_the_top_Å": "O 2.30, O 2.35, O 2.39, H 2.41, H 2.42, H 2.56, O 2.89", "next_site_eV": 0.86, "neighbours_there_Å": "O 2.29, O 2.36, O 2.41, H 2.42, H 2.45, H 2.47, O 2.53", "guest_moves_Å": 1.2, "film's_largest_move_Å": 1.2}], "film's_bonds_changed_at_the_end": "none", "lasting_change_in_the_film_eV": -0.04}}, "cell 3": {"search": "91 pulls and 4 bands met 71 sites and 9 converged saddles, in 7,715 force calls, of which the last 3,823 gained little or nothing.", "barrier_eV": {"r²SCAN": 1.69, "r²SCAN+rVV10": 1.68, "PBEsol": 1.66, "HSE06": 1.72, "DD-PBE0": 1.81}, "r²SCAN": {"lowest_site": {"film's_bonds_changed": "none", "neighbours_Å": "O 2.34, O 2.35, O 2.43, O 2.43, O 2.57, H 2.61, H 2.66, O 2.79", "guest's_Bader_charge_e": 1.67, "cell's_moment_μB": 0, "lowest_empty_level": {"over_the_film's_valence_edge_eV": 3.52, "share_on_the_guest": 0.29}, "film's_strain_energy_eV": 1.64, "atoms_within_3.6_Å_of_the_guest_xyz": "O -0.31 1.80 1.46; O -1.36 0.03 -1.91; O 1.88 1.46 0.44; O 0.40 -1.72 -1.67; O 2.40 -0.75 -0.54; H -1.25 -1.60 1.65; H 0.37 -1.15 2.37; O -2.51 0.72 0.99; C -0.62 -1.57 2.55; H -1.25 2.73 -0.65; Si -0.90 -1.39 -2.65; Si 1.26 2.29 1.73; Si 3.16 0.69 -0.28; Si 2.06 -1.82 -1.75; Si -1.83 1.73 2.11; Si -2.54 1.21 -2.15"}, "highest_top": {"distance_from_the_lowest_site_Å": 4.3, "film's_bonds_changed_since_then": "none", "neighbours_Å": "O 2.29, H 2.43, H 2.48, O 2.49, H 2.50, H 2.55", "guest's_Bader_charge_e": 1.71, "cell's_moment_μB": 0, "lowest_empty_level": {"over_the_film's_valence_edge_eV": 2.53, "share_on_the_guest": 0.61}, "film's_strain_energy_eV": 1.64, "atoms_within_3.6_Å_of_the_guest_xyz": "O -1.77 -1.03 1.04; H -0.36 -0.19 -2.40; H -1.95 -0.33 -1.50; O 0.33 -2.29 0.91; H 2.30 0.41 0.89; H 1.04 0.98 2.11; C -1.26 -0.79 -2.23; H 1.91 0.39 -1.93; C 2.05 0.58 1.95; Si -1.29 -2.63 0.91; O -0.25 2.53 -1.86; H 2.48 1.76 -0.90; C 2.28 1.42 -1.92; Si -0.98 -2.65 -2.03; O 0.62 -2.86 -2.01; H -2.47 1.91 1.72; O -1.62 -3.12 -0.60; Si -3.29 -0.39 1.37"}, "hops": [{"top_eV": 1.69, "neighbours_at_the_top_Å": "O 2.29, H 2.43, H 2.48, O 2.49, H 2.50, H 2.55", "next_site_eV": 0.91, "neighbours_there_Å": "O 2.30, H 2.31, H 2.35, O 2.38, O 2.49, O 2.63", "guest_moves_Å": 5.2, "film's_largest_move_Å": 2.6, "lesser_sites_passed": 4}, {"top_eV": 1.31, "top_is": "the highest point of a pull or a band, as no saddle converged", "neighbours_at_the_top_Å": "H 2.26, O 2.32, O 2.40, H 2.55, H 2.56, H 2.58, H 2.62, O 2.81", "next_site_eV": 0.62, "neighbours_there_Å": "O 2.41, O 2.46, H 2.49, H 2.54, O 2.56, O 2.59, H 2.64", "guest_moves_Å": 2.2, "film's_largest_move_Å": 2.1}, {"top_eV": 1.67, "top_is": "the highest point of a pull or a band, as no saddle converged", "neighbours_at_the_top_Å": "O 2.32, H 2.37, H 2.41, H 2.45, H 2.50, O 2.58, O 2.83, O 2.97", "next_site_eV": 0.86, "neighbours_there_Å": "O 2.42, H 2.43, O 2.45, H 2.52, H 2.54, H 2.58, O 2.58, O 2.89", "guest_moves_Å": 4.0, "film's_largest_move_Å": 1.9}], "film's_bonds_changed_at_the_end": "none", "lasting_change_in_the_film_eV": -0.15}}}, "doubts": ["Some of these results are doubtful; see the notes after them."], "notes_on_the_results": {"doubts": ["The highest top in cell 1 is the highest point of a pull or a band, as no saddle converged, so it's rough, and more often too high than too low."]}, "run_times": ["further relaxations at one charge, in r²SCAN at the searches' cutoff, in our DFT code, 3 runs (144 atoms): 635 to 1,973 s each on 8 vCPUs (AMD EPYC, Intel Xeon).", "a stretch of the search for hops, in r²SCAN at the searches' cutoff, in our DFT code, 5 runs (144 atoms): 4,295 to 8,388 s each on 16 vCPUs (AMD EPYC, Intel Xeon).", "single points in r²SCAN, with the search for lower states, in our DFT code, 10 runs (143 to 144 atoms): 96 to 603 s each on 8 vCPUs (AMD EPYC, Intel Xeon).", "single points in r²SCAN, then r²SCAN+rVV10, then PBEsol, with the search for lower states, in our DFT code, 8 runs (144 atoms): 57 to 218 s each on 8 vCPUs (AMD EPYC, Intel Xeon).", "single points in HSE06, then DD-PBE0, with the search for lower states, in our DFT code, 8 runs (144 atoms): 15 to 19 s each on one H100.", "relaxations of the film with the guest taken out, in r²SCAN at the searches' cutoff, in our DFT code, 3 runs (143 atoms): 288 to 1,221 s each on 4 vCPUs (Intel Xeon)."]}